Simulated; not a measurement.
{"formula": "PbTe", "space_group": "Fm-3m", "property": "the elastic constants, and the bulk, shear and Young's moduli", "method": {"name": "small strains, starting from the crystal as relaxed in rev-vdW-DF2", "program": "VASP 6.6.1", "run_in": "rev-vdW-DF2", "as_run": ["VASP strained the relaxed crystal, in rev-vdW-DF2."], "in_general": "The cell is strained slightly along each independent direction, its atoms are relaxed, and the elastic constants are read from the stresses, in the ground state's own method and magnetic order. The moduli are Hill's means for a dense polycrystal at 0 K. They say how a perfect crystal gives at first, and nothing of when it yields or breaks. Our DFT code, VASP or ABINIT gives the forces and stresses, and our own scripts fit the constants to them. Outside our DFT code they also relax the atoms, and they correct VASP's stress for its cutoff."}, "notes": ["VASP strained the relaxed crystal, in rev-vdW-DF2."], "caution": "Some of these results are doubtful; see the notes after them.", "values": {"bulk_modulus_in_GPa": 41, "shear_modulus_in_GPa": 26, "Young's_modulus_in_GPa": 64}, "structure": {"cell": {"a": 6.518}, "sites": [["Pb", "4a", 0, 0, 0], ["Te", "4b", 0.5, 0.5, 0.5]], "relaxed_in": "rev-vdW-DF2", "starting_structure": "a measured one from the Crystallography Open Database"}, "notes_on_the_results": {"notes": ["Elastic constants in GPa (atoms relaxed under strains of about 1%): C₁₁ = 117, C₁₂ = 3.4, C₄₄ = 13.9.", "A polycrystal, by Hill's mean: bulk modulus 41.3 GPa, shear modulus 25.5 GPa, Young's modulus 63.5 GPa, Poisson's ratio 0.24. The crystal is so anisotropic that the mean is only a rough guide, since Reuss's and Voigt's bounds put the shear modulus between 19.9 and 31.1 GPa."]}, "run_times": {"this_calculation": ["The learned potential PET-OMat, finite-difference Hessian to precondition DFT's relaxation, 2 runs (2 atoms): 1 s each on 4 vCPUs (AMD EPYC).", "VASP, rev-vdW-DF2 relaxation in a fixed cell for the elastic constants, 2 runs (2 atoms, 7×7×7 k-mesh, 1 step): 27 to 28 s each on 16 vCPUs.", "Together these used 15 vCPU-minutes."]}}